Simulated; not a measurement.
{"formula": "La4AgIn12", "space_group": "Im-3m", "property": "optical response and colour of a metal", "method": {"name": "r²SCAN", "program": "dft", "known_error": "In our tests on 21 metals, its reflectance near 633 nm missed the measured one by 4 percentage points in the median, but by 19 to 28 in copper, TiN and AuAl₂, and in an earlier test by 38 in VN."}, "notes": ["The spectrum is that of independent particles, without local fields or spin–orbit coupling. The free electrons' damping isn't calculated, but taken as 0.1 eV. The transitions between bands are smeared by 0.1 eV, and their lifetimes, which would smooth peaks and dips, are left out.", "A reflectance is a flat surface's at normal incidence, and the colour is that of its mirror reflection in daylight. They and ε are means over polarisations. The film is free-standing and has that mean ε, and the sunlight is AM1.5G. The sphere is far smaller than the wavelength, and a value for a range is a mean over photon energy.", "r²SCAN misplaces the f levels of La, so the transitions from or to them are unreliable.", "The lowest plasmon is taken as the first energy at which ε₁ rises through zero with an ε₂ under 2, or under 5 if that zero is sharp. The strongest peak of energy loss can lie far higher. Over 8 eV ε₁ often grazes zero, so the plasmon can be many eV wide, and another zero could have counted. Its energy hasn't been tested against measurement."], "structure": {"cell": {"a": 9.653}, "sites": [["La", "8c", 0.25, 0.25, 0.25], ["Ag", "2a", 0, 0, 0], ["In", "12d", 0.25, 0, 0.5], ["In", "12e", 0.2937, 0, 0]], "relaxed_in": "r²SCAN", "starting_structure": "a calculated one from the Alexandria database"}, "values": {"unscreened_plasma_energy_of_free_electrons_eV": 3.62, "lowest_plasmon_eV": 11.6, "interband_onset_eV": null, "reflectance_percent": {"450 nm": 63, "550 nm": 69, "633 nm": 72, "650 nm": 72}, "permittivity_at_633_nm": {"ε1": -16, "ε2": 22}, "interband_ε2": {"0.5 eV": 83, "0.75 eV": 73, "1 eV": 59, "1.25 eV": 48, "1.5 eV": 38, "2 eV": 20, "3 eV": 9.4, "5 eV": 7.7}, "plasmonic_quality_−ε1/ε2_at_633_nm": 0.76, "colour_CIELAB": {"L*": 87, "a*": 0, "b*": 6, "C*": 6}, "sunlight_absorbed_by_an_opaque_piece_percent": 30, "daylight_through_a_10_nm_film_percent": 23, "absorption_of_a_small_sphere_in_water_um2_per_um3": {"400 to 700 nm": 17, "700 to 1350 nm": 3.1}, "mean_interband_ε2_from_800_to_2500_nm": 59}, "ground_state": {"method": "r²SCAN", "program": "dft", "energy_above_hull_meV_per_atom": 1, "magnetic_order": "none"}, "notes_on_the_results": {"notes": ["With the transitions between bands, the lowest plasmon lies at 11.60 eV, where the mean ε₁ rises through zero and ε₂, with the free electrons' part, is 0.25.", "The mean ε₂ of the transitions between bands is already over 1 at 0.3 eV, the lowest energy that is looked at, so no onset is given. A clear window, in which it stays under 1 just above the plasmon, is looked for only where the plasmon lies under 5 eV.", "The absorption of a small sphere of it in water has no strong, clear peak between 0.5 and 5 eV, but rises to 69 μm² per μm³ by 5 eV. The sphere's plasmon needs ε₁ near −3.5 and a small ε₂."]}, "run_times": {"this_property": ["r²SCAN single point with independent-particle optics (17 atoms, 6×6×6 k-mesh, 282 bands, k·p interpolation between the k-points): 2.9 min on 4 vCPUs (AMD EPYC)."]}}